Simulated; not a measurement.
{"formula": "Pb3GeO5", "space_group": "P2_1", "property": "second-order optical susceptibility", "method": {"name": "r²SCAN perturbation theory to third order, for the electrons at low frequency with the ions held", "program": "The DFT code, with our own scripts for the figures over directions", "known_error": "In our tests on 17 crystals with gaps over 1.5 eV in r²SCAN, a main entry was typically 15% from the one measured with infrared light and at worst 3 times it, in NaNO₂, and small entries were far rougher."}, "notes": ["The response has local fields but no excitons, and keeps r²SCAN's own gap, which is about 2.8 eV on its k-mesh, though a mesh can miss the band edges.", "d is half of χ⁽²⁾, in Voigt's notation with x along a, y along b and z normal to both. Symmetry, and Kleinman's at low frequency, gives the entries that aren't listed, and all change sign in the inverted crystal.", "A powder's d is Kurtz and Perry's root mean square over orientations, which ignores phase matching. The largest d is a size, without its sign.", "Miller's ratio is the powder's d over the cube of the mean linear susceptibility.", "Where a cation has a lone pair, as Pb, Bi and Sn can, r²SCAN can greatly overstate the polar distortion, as it did in PbTiO₃ and Sn₂P₂S₆.", "The tests that give the known error had no compound of Pb.", "The values leave out spin–orbit coupling.", "The remaining notes are on the crystal's structure and ground state.", "The gap in r²SCAN is typically 20 to 30% too narrow, by our tests.", "With spin–orbit coupling a gap in r²SCAN is usually too narrow, so it needn't be nearer the real one than the gap without."], "caution": "The crystal's structure or ground state is in some doubt; see the notes after the results.", "values": {"powder_d_pm_per_V": 1.43, "largest_d_with_pump_and_harmonic_polarised_alike_pm_per_V": 2.7, "light_polarised_for_that_d": "along b", "d_pm_per_V": {"d22": -2.7, "d14": 1.07, "d23": 0.48, "d16": 0.11}, "refractive_indices_for_light_polarised": {"at θ = 34° from z and φ = 180° from x": 2.177, "along b": 2.257, "at θ = 56° from z and φ = 0° from x": 2.279}, "miller_ratio_pm_per_V": 0.022}, "structure": {"cell": {"a": 5.314, "b": 10.552, "c": 5.543, "beta": 93.17}, "sites": [["Pb", "2a", 0.0058, 0, 0.019], ["Pb", "2a", 0.0146, 0.7332, 0.4953], ["Pb", "2a", 0.476, 0.2487, 0.0526], ["Ge", "2a", 0.4758, 0.0082, 0.5536], ["O", "2a", 0.1248, 0.6936, 0.8933], ["O", "2a", 0.2, 0.5434, 0.4029], ["O", "2a", 0.3332, 0.0691, 0.8109], ["O", "2a", 0.3296, 0.0904, 0.3058], ["O", "2a", 0.4265, 0.8446, 0.5323]], "relaxed_in": "r²SCAN", "starting_structure": "a measured one from the Crystallography Open Database"}, "ground_state": {"method": "r²SCAN", "program": "dft", "energy_above_hull_meV_per_atom": 0, "magnetic_order": "none"}, "notes_on_the_results": {"notes": ["The remaining notes are on the crystal's structure and ground state.", "Learned potentials relaxed some other structures of this formula and put them higher, and DFT didn't calculate them, so one may still be lower."]}, "run_times": {"this_property": ["r²SCAN DFPT Raman tensors and χ⁽²⁾ with their ground state (18 atoms, 60 k-points, further k-points of its own for the field's response): 3.3 min on 16 vCPUs (AMD EPYC)."]}}